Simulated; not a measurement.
{"series": "elimination from an adsorbed fragment, as the site's atoms change (reaction: GeH₃* → GeH* + H₂(g); crystal: Si; face: (110); cover of the other sites: H; site: two bonded surface atoms)", "what_changes": "the site's atoms", "about": "These values are gathered from the members' own records, and the series may have further members that aren't given here. A pair of members is compared in the methods that have both. The methods disagree on it if two put it in opposite orders, each by more than any stated margin, and it's otherwise too close to tell if one is within that margin. Signs are counted likewise. A percentage is null where the mean size is within the margin. Agreement between methods doesn't show that they're right.", "quantities": [{"quantity": "the largest rise on the whole way from the reactants to the products, any desorption included, in eV", "methods_and_checks": ["Plane-wave PAW DFT on slabs in the DFT code, with no zero-point terms. A learned potential proposed the structures, r²SCAN+rVV10 converged them, and any other method is a single point on those. This sort of step hasn't been checked against measurements. Where 17 of our saddles' energies from the gas were set against experiments, mostly for small molecules on silicon and metals, r²SCAN+rVV10 was off by 0.38 eV on average (70% of their mean size), and too low in 16. On the same structures the error was 0.30 eV (55%) in rev-vdW-DF2, 0.28 eV (51%) in RPBE. RPBE has no dispersion term, so can put a state that dispersion binds, as it does a large adsorbed molecule, far too high. The methods' agreement is therefore also counted without it. A value “on a cluster” is a hybrid's on the slab, corrected to the named method on a cluster that is cut from it, and so isn't independent of that hybrid's."], "members": [{"member": "at two bonded surface atoms (Ge–GeH₃ and Ge–H)", "note": "Its own record lists a doubt.", "r²SCAN+rVV10": 1.75, "CCSD(T) on a cluster": 1.93, "HSE06-D3(BJ)": 1.79, "rev-vdW-DF2": 1.56, "RPBE": 1.61, "ωB97M-V": 1.89}, {"member": "at two bonded surface atoms (Si–GeH₃ and Si–H)", "note": "Its own record lists a doubt. One of its bonds parts where no saddle was located, so its value may be too low.", "r²SCAN+rVV10": 1.71, "CCSD(T) on a cluster": 1.89, "HSE06-D3(BJ)": 1.75, "rev-vdW-DF2": 1.53, "RPBE": 1.6, "ωB97M-V": 1.85}], "agreement": {"margin": 0.03, "all methods but CCSD(T) on a cluster and RPBE": {"on_each_member's_sign": {"agree": 2, "disagree": 0}, "on_each_pair's_order": {"agree": 0, "disagree": 0, "too_close_to_tell": 1}}, "all methods": {"on_each_member's_sign": {"agree": 2, "disagree": 0}, "on_each_pair's_order": {"agree": 0, "disagree": 0, "too_close_to_tell": 1}}, "HSE06-D3(BJ) against r²SCAN+rVV10": {"on_each_member's_sign": {"agree": 2, "disagree": 0}, "on_each_pair's_order": {"agree": 1, "disagree": 0}, "mean_difference": 0.04, "mean_absolute_difference_as_percent_of_the_mean_size": 2.3, "mean_absolute_difference_in_changes_between_members_as_percent_of_their_mean_size": 0.0}, "rev-vdW-DF2 against r²SCAN+rVV10": {"on_each_member's_sign": {"agree": 2, "disagree": 0}, "on_each_pair's_order": {"agree": 0, "disagree": 0, "too_close_to_tell": 1}, "mean_difference": -0.185, "mean_absolute_difference_as_percent_of_the_mean_size": 10.7, "mean_absolute_difference_in_changes_between_members_as_percent_of_their_mean_size": 25.0}, "ωB97M-V against r²SCAN+rVV10": {"on_each_member's_sign": {"agree": 2, "disagree": 0}, "on_each_pair's_order": {"agree": 1, "disagree": 0}, "mean_difference": 0.14, "mean_absolute_difference_as_percent_of_the_mean_size": 8.1, "mean_absolute_difference_in_changes_between_members_as_percent_of_their_mean_size": 0.0}, "CCSD(T) on a cluster against r²SCAN+rVV10": {"on_each_member's_sign": {"agree": 2, "disagree": 0}, "on_each_pair's_order": {"agree": 1, "disagree": 0}, "mean_difference": 0.18, "mean_absolute_difference_as_percent_of_the_mean_size": 10.4, "mean_absolute_difference_in_changes_between_members_as_percent_of_their_mean_size": 0.0}, "RPBE against r²SCAN+rVV10": {"on_each_member's_sign": {"agree": 2, "disagree": 0}, "on_each_pair's_order": {"agree": 0, "disagree": 0, "too_close_to_tell": 1}, "mean_difference": -0.125, "mean_absolute_difference_as_percent_of_the_mean_size": 7.2, "mean_absolute_difference_in_changes_between_members_as_percent_of_their_mean_size": 75.0}}}, {"quantity": "the reaction energy, in eV", "methods_and_checks": ["Plane-wave PAW DFT on slabs in the DFT code, with no zero-point terms. A learned potential proposed the structures, r²SCAN+rVV10 converged them, and any other method is a single point on those. This sort of step hasn't been checked against measurements. Where 17 of our saddles' energies from the gas were set against experiments, mostly for small molecules on silicon and metals, r²SCAN+rVV10 was off by 0.38 eV on average (70% of their mean size), and too low in 16. On the same structures the error was 0.30 eV (55%) in rev-vdW-DF2, 0.28 eV (51%) in RPBE. RPBE has no dispersion term, so can put a state that dispersion binds, as it does a large adsorbed molecule, far too high. The methods' agreement is therefore also counted without it. A value “on a cluster” is a hybrid's on the slab, corrected to the named method on a cluster that is cut from it, and so isn't independent of that hybrid's."], "members": [{"member": "at two bonded surface atoms (Ge–GeH₃ and Ge–H)", "note": "Its own record lists a doubt.", "r²SCAN+rVV10": 1.3, "HSE06-D3(BJ)": 1.27, "rev-vdW-DF2": 0.97, "RPBE": 0.92, "ωB97M-V": 1.36}, {"member": "at two bonded surface atoms (Si–GeH₃ and Si–H)", "note": "Its own record lists a doubt.", "r²SCAN+rVV10": 1.39, "CCSD(T) on a cluster": 1.51, "HSE06-D3(BJ)": 1.39, "rev-vdW-DF2": 1.08, "RPBE": 1.03, "ωB97M-V": 1.5}], "agreement": {"margin": 0.03, "all methods but RPBE and CCSD(T) on a cluster": {"on_each_member's_sign": {"agree": 2, "disagree": 0}, "on_each_pair's_order": {"agree": 1, "disagree": 0}}, "all methods": {"on_each_member's_sign": {"agree": 2, "disagree": 0}, "on_each_pair's_order": {"agree": 1, "disagree": 0}}, "HSE06-D3(BJ) against r²SCAN+rVV10": {"on_each_member's_sign": {"agree": 2, "disagree": 0}, "on_each_pair's_order": {"agree": 1, "disagree": 0}, "mean_difference": -0.015, "mean_absolute_difference_as_percent_of_the_mean_size": 1.1, "mean_absolute_difference_in_changes_between_members_as_percent_of_their_mean_size": 33.3}, "rev-vdW-DF2 against r²SCAN+rVV10": {"on_each_member's_sign": {"agree": 2, "disagree": 0}, "on_each_pair's_order": {"agree": 1, "disagree": 0}, "mean_difference": -0.32, "mean_absolute_difference_as_percent_of_the_mean_size": 23.8, "mean_absolute_difference_in_changes_between_members_as_percent_of_their_mean_size": 22.2}, "ωB97M-V against r²SCAN+rVV10": {"on_each_member's_sign": {"agree": 2, "disagree": 0}, "on_each_pair's_order": {"agree": 1, "disagree": 0}, "mean_difference": 0.085, "mean_absolute_difference_as_percent_of_the_mean_size": 6.3, "mean_absolute_difference_in_changes_between_members_as_percent_of_their_mean_size": 55.6}, "RPBE against r²SCAN+rVV10": {"on_each_member's_sign": {"agree": 2, "disagree": 0}, "on_each_pair's_order": {"agree": 1, "disagree": 0}, "mean_difference": -0.37, "mean_absolute_difference_as_percent_of_the_mean_size": 27.5, "mean_absolute_difference_in_changes_between_members_as_percent_of_their_mean_size": 22.2}}}]}